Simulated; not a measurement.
{"formula": "CaRu2Ga2B", "space_group": "P4/mmm", "property": "Mössbauer parameters", "of": {"nucleus": "99Ru"}, "method": {"name": "r²SCAN", "program": "dft", "known_error": "In our tests its isomer shifts missed 11 measured ones by 0.06 mm/s on average, of a range of 1.9."}, "notes": ["The parameters are for atoms at rest. Velocities are for the γ ray of 89.4 keV. The coupling is eQVzz, for the excited level's tabulated quadrupole moment Q of +231 mb (Stone, IAEA, INDC(NDS)-0833, 2021).", "The isomer shift is against Ru metal, from the density at the nucleus by a straight line that is fitted to the measured shifts of 11 sites. Four of those are complex ions, which we calculated in salts of our own choice. We haven't compared this nucleus's calculated couplings with measured ones.", "Where the asymmetry is near 1, the signs and Vzz's axis say little."], "values": {"sites": {"Ru": {"isomer_shift_mm_per_s": -0.34, "quadrupole_coupling_mm_per_s": 0.62, "Vzz_1e21_V_per_m2": 8.01, "asymmetry": 0.86, "Vzz_axis": "along c"}}}, "structure": {"cell": {"a": 4.169, "c": 5.482}, "sites": [["Ca", "1a", 0, 0, 0], ["Ru", "2e", 0, 0.5, 0.5], ["Ga", "2h", 0.5, 0.5, 0.2327], ["B", "1b", 0, 0, 0.5]], "relaxed_in": "r²SCAN", "starting_structure": "a calculated one, made by putting other elements into a structure from the Materials Project or the Crystallography Open Database and relaxing it with the learned potential PET-OMat"}, "ground_state": {"method": "r²SCAN", "program": "dft", "energy_above_hull_meV_per_atom": 0, "magnetic_order": "none"}, "notes_on_the_results": {"notes": ["By Löwdin's projections, Ru's d orbitals hold 7.39 electrons, and dxy + dx²−y² − (dxz + dyz)/2 − dz² is −0.31, with z along the axis of Vzz. These counts move charge from anions to cations, so they compare only between sites with like neighbours, and to about 0.03 electron. A positive imbalance makes Vzz more positive, but uneven p orbitals, which aren't counted, often outweigh it."]}, "run_times": {"this_property": ["r²SCAN single point with electric field gradients (6 atoms, 3,920 k-points): 11 s on 16 vCPUs (AMD EPYC).", "r²SCAN single point with electric field gradients (6 atoms, 1,936 k-points): 15 s on 4 vCPUs (AMD EPYC).", "r²SCAN single point (6 atoms, 864 k-points): 13 s on 4 vCPUs (AMD EPYC).", "Together these used 4.8 vCPU-minutes."]}}